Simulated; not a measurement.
{"reaction": "ZrCl → Zr + Cl", "what": "Loss of Cl from zirconium monochloride as a radical, in the gas", "about": "Each species is calculated as one uncharged molecule in vacuum, in its lowest form found, whatever its form in a real solid, liquid or vapour. Molecules are chosen to fill series, and some have never been made.", "series": ["Loss of Cl from MCl as a radical, in the gas", "Loss of X from ZrX as a radical, in the gas", "Loss of Cl from ZrClₙ as a radical, in the gas"], "method": {"program": "The DFT code, in Gaussian basis sets, with all electrons and scalar relativity (X2C).", "structures": "Shapes, conformers and spins were searched with the learned potential OrbMol-v2. The lowest few of each spin were then relaxed in PBE0-D3(BJ), which also gave the harmonic vibrations. That used x2c-TZVPPall on C and H, and the energies' basis on other atoms.", "energies": "Single points on those structures, each with a search for lower electronic states, in x2c-TZVPPall (quadruple zeta from K on) with added diffuse functions, and with no counterpoise correction. Open shells are unrestricted, and so is a singlet where that lowers it. Each species has the spin that is lowest in ωB97M-V, which is the main method. ωB97M(2) is a double hybrid. Its second-order term can fail badly for a partly filled d shell, above all in the first row.", "CCSD(T)": "On restricted Hartree–Fock orbitals, in x2c-TZVPPall, plus MP2's change on going to x2c-QZVPPall with added diffuse functions. Hf to Hg instead have cc-pwCVTZ-PP and cc-pwCVQZ-PP, with core potentials. The valence is correlated, with any shells just under it, and the rest is frozen. It isn't extrapolated to a complete basis.", "thermal_terms": "An ideal gas at 1 bar, of rigid rotors with PBE0-D3(BJ)'s unscaled harmonic vibrations. The entropy of modes under about 100 cm⁻¹ is damped by Grimme's formula. Only one conformer counts, so entropies and free energies of floppy molecules are rough. All the methods share these terms, and the spin–orbit shift.", "charges_and_bond_orders": "Intrinsic charges and spin populations come from the DFT code's own form of intrinsic atomic orbitals, and bond orders are Wiberg–Mayer indices in similar orbitals.", "spin_orbit_coupling": "Only degenerate radicals' first-order lowering is counted, from their PBE0 orbitals, or for a free atom from the DFT code's built-in PBE atom."}, "check_against_measurements": "This reaction counts as unchecked, as the check had too few cases like it. On 30 measured transition metals' bond enthalpies (nearly all to F, Cl or methyl, and none of them to Zr or Hf), ωB97M-V is off by a mean of 18 kJ/mol (4.8%), and passes the marks that were set beforehand.", "check_of_the_search": "Of 139 random reactions that were searched again, with 2.5 times the effort and other random starts, 0 of 263 species and 2 of 32 saddles came out over 4 kJ/mol lower. The largest fall in a barrier was 41 kJ/mol (13%). The reaction enthalpies moved by a mean of 0.1 kJ/mol (0.04%). That leaves out 1 whose repeat hadn't ended.", "doubts": ["ZrCl has a degenerate ground state, whose spin–orbit lowering (about 7 kJ/mol to first order) is treated only roughly, and may be missed in part or wholly. Every method shares that error.", "Zr has a degenerate ground state, whose spin–orbit lowering (about 9 kJ/mol to first order) is treated only roughly, and may be missed in part or wholly. Every method shares that error.", "Some of these results are doubtful; see the notes after them."], "products_less_reactants": {"enthalpy_at_298_K_kJ_per_mol": {"ωB97M-V": 454.7, "PBE0-D3(BJ)": 487.9, "r²SCAN-D4": 496.4, "ωB97M(2)": 452.6, "CCSD(T)": 433.9}, "agreement": "The 5 values agree on its sign. They span 62 kJ/mol, or 14% of ωB97M-V's.", "its_parts_kJ_per_mol": {"ωB97M-V electronic energy": 460.7, "spin–orbit shift": -6.4, "PBE0-D3(BJ) zero-point energy": -2.2, "heating to 298 K": 2.6}, "PBE0-D3(BJ)_entropy_at_298_K_J_per_mol_K": 92, "ωB97M-V_Gibbs_energy_at_1_bar_kJ_per_mol": {"298 K": 427, "500 K": 408, "700 K": 389}, "D3(BJ)_dispersion's_part_of_PBE0's_value_kJ_per_mol": 3.9}, "the_broken_bond_in_PBE0-D3(BJ)": {"ligand": "Cl", "distances_Å": {"Zr–Cl": 2.345}, "bond_order": 1.06, "relaxed_force_constant_N_per_m": 207, "ligand's_intrinsic_charge_e": -0.41, "ligand's_Bader_charge_e": -0.69, "electronic_energy_to_part_the_unrelaxed_fragments_kJ_per_mol": 491, "their_relaxation_afterwards_kJ_per_mol": {"the rest": 0, "the ligand": 0}}, "ceilings_on_the_rate": {"method": "A rough ceiling, as no path was searched: the equilibrium constant, times the rate at which the two products would rejoin if every collision of hard spheres 5 Å across did so, and at most kT/h. A barrier to rejoining, a change of spin or the need to line up makes the real rate lower, perhaps by powers of ten. It's the forward rate alone, in the high-pressure limit, so a small molecule at a reactor's pressure can be far slower, and a surface far faster. The rates aren't checked against measurements, and an error of 10 kJ/mol changes one 8-fold at 300 °C. The methods share their entropies, whose error can be tenfold too, and isn't in the spread.", "200 °C": {"log10_of_the_rate_per_s": {"ωB97M-V": -35.5, "PBE0-D3(BJ)": -39.2, "r²SCAN-D4": -40.1, "ωB97M(2)": -35.3, "CCSD(T)": -33.2}, "spread_across_methods_in_powers_of_ten": 6.9, "in_ωB97M-V": {"set_by": "the products' parting", "ΔH_kJ_per_mol": 456, "log10_of_the_prefactor_of_exp(−ΔH/RT)_per_s": 14.8}}, "300 °C": {"log10_of_the_rate_per_s": {"ωB97M-V": -26.7, "PBE0-D3(BJ)": -29.8, "r²SCAN-D4": -30.5, "ωB97M(2)": -26.6, "CCSD(T)": -24.8}, "spread_across_methods_in_powers_of_ten": 5.7, "in_ωB97M-V": {"set_by": "the products' parting", "ΔH_kJ_per_mol": 457, "log10_of_the_prefactor_of_exp(−ΔH/RT)_per_s": 14.9}}, "400 °C": {"log10_of_the_rate_per_s": {"ωB97M-V": -20.6, "PBE0-D3(BJ)": -23.2, "r²SCAN-D4": -23.8, "ωB97M(2)": -20.4, "CCSD(T)": -19.0}, "spread_across_methods_in_powers_of_ten": 4.8, "in_ωB97M-V": {"set_by": "the products' parting", "ΔH_kJ_per_mol": 458, "log10_of_the_prefactor_of_exp(−ΔH/RT)_per_s": 14.9}}}, "species": [{"species": "ZrCl", "name": "zirconium monochloride", "formula": "ClZr", "spin": "quartet", "⟨S²⟩_in_ωB97M-V": 3.753, "spins_tried": ["doublet", "quartet"], "electronic_energies_of_other_low_spins_over_this_one_kJ_per_mol": {"broken-symmetry doublet (a mixture of spins, with ⟨S²⟩ = 0.90 in ωB97M-V)": {"ωB97M-V": 0.8, "PBE0-D3(BJ)": 20.9, "r²SCAN-D4": 21.0, "ωB97M(2)": 3.9}}, "starts_relaxed": {"by the learned potential": 18, "by DFT, until clearly higher": 2}, "in_PBE0-D3(BJ)": {"bonds_to_the_centre": [{"ligand": "Cl", "count": 1, "distances_Å": {"Zr–Cl": 2.345}, "bond_order": 1.06, "relaxed_force_constant_N_per_m": 207, "ligand's_intrinsic_charge_e": -0.41}], "centre's_charge_e": {"intrinsic": 0.41, "Bader": 0.69}, "centre's_intrinsic_spin_population": 3.01, "dipole_moment_D": 3.74, "highest_filled_level_eV": -4.86, "orbital_gap_eV": 2.96, "zero_point_energy_kJ_per_mol": 2.2, "entropy_at_298_K_J_per_mol_K": 254, "strongest_harmonic_infrared_bands_[cm⁻¹,km/mol]": [[370, 43]], "atoms_Å": "Zr 0.000 0.000 0.000; Cl -2.312 -0.002 -0.393"}}, {"species": "Zr", "name": "zirconium atom", "formula": "Zr", "spin": "triplet", "⟨S²⟩_in_ωB97M-V": 2.003, "spins_tried": ["singlet", "triplet", "quintet"], "electronic_energies_of_other_low_spins_over_this_one_kJ_per_mol": {"quintet": {"ωB97M-V": 36.9, "PBE0-D3(BJ)": -5.9, "r²SCAN-D4": -18.3, "ωB97M(2)": 46.5}, "broken-symmetry singlet (a mixture of spins, with ⟨S²⟩ = 1.00 in ωB97M-V)": {"ωB97M-V": 29.2, "PBE0-D3(BJ)": 21.2, "r²SCAN-D4": 18.5, "ωB97M(2)": 30.2}}, "in_PBE0-D3(BJ)": {"centre's_intrinsic_spin_population": 2.0, "dipole_moment_D": 0.0, "highest_filled_level_eV": -4.56, "orbital_gap_eV": 2.56, "zero_point_energy_kJ_per_mol": 0.0, "entropy_at_298_K_J_per_mol_K": 181, "atoms_Å": "Zr 0.000 0.000 0.000"}}, {"species": "Cl", "name": "chlorine atom", "formula": "Cl", "smiles": "[Cl]", "spin": "doublet", "⟨S²⟩_in_ωB97M-V": 0.752}], "notes_on_the_results": {"doubts": ["In ωB97M-V the broken-symmetry doublet (a mixture of spins, with ⟨S²⟩ = 0.90 in ωB97M-V) of ZrCl is only 1 kJ/mol higher, which is too little to be sure of its spin.", "The methods disagree on the spin of Zr: the quintet is lower in PBE0-D3(BJ) and r²SCAN-D4. Every value is for the triplet."]}, "run_times": ["search over shapes, conformers and spins, with the learned potential OrbMol-v2 (2 atoms): 11 s on 4 vCPUs (AMD EPYC).", "PBE0-D3(BJ) relaxations and vibrations, in the DFT code, 3 runs (1 to 2 atoms): 5 to 199 s each on 4 vCPUs (AMD EPYC, Intel Xeon).", "single points in four functionals, with PBE0's charges and bond orders, in the DFT code, 6 runs (1 to 2 atoms): 7 to 154 s each on 4 vCPUs (AMD EPYC, Intel Xeon).", "PBE0 single points without and with spin–orbit coupling, in the DFT code, 3 runs (1 to 2 atoms): 3 to 57 s each on 4 vCPUs (AMD EPYC).", "CCSD(T) in a triple-zeta basis, and MP2 in a quadruple-zeta one, in the DFT code, 3 runs (1 to 2 atoms): 4 to 127 s each on 4 vCPUs (AMD EPYC).", "PBE0-D3(BJ) single points of the two unrelaxed fragments, in the DFT code (1 atoms): 12 s on 4 vCPUs (AMD EPYC)."]}